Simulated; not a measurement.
{"formula": "MnFe2Co3", "space_group": "P4/mmm", "property": "magnetic moments under pressure", "method": {"name": "r²SCAN, from cells of slightly less and more volume with the shape and atoms relaxed, at 0 K", "program": "dft", "known_error": "In our tests of r²SCAN on three strongly magnetic metals, the net moment's fall with pressure was within 12% of the measured one in two of them, but three times too small in YFe₂, and in 29 crystals whose d ln m/d ln V was 1 or more, another meta-GGA found no magnetic order in half, and typically differed by a factor of two in the rest."}, "notes": ["The remaining notes are on the crystal's structure and ground state.", "r²SCAN puts the magnetic metals Cr, Fe and Co too low in energy beside many of their compounds, so one that has been made can seem unstable, most of all where that element is among its competing phases.", "r²SCAN can give a metal moments that are too large, or that the real one lacks, and can choose the wrong order."], "structure": {"cell": {"a": 2.841, "c": 8.556}, "sites": [["Mn", "1a", 0, 0, 0], ["Fe", "2g", 0, 0, 0.3335], ["Co", "1d", 0.5, 0.5, 0.5], ["Co", "2h", 0.5, 0.5, 0.1752]], "relaxed_in": "r²SCAN", "starting_structure": "a calculated one from the Alexandria database"}, "values": {"log_moment_slope_with_log_volume": 0.27, "hydrostatic_bulk_modulus_GPa": 205}, "ground_state": {"method": "r²SCAN", "program": "dft", "energy_above_hull_meV_per_atom": 2, "magnetic_order": "ferromagnetic"}, "notes_on_the_results": {"notes": ["With 2% less and more volume (steps of 0.02 in ln V), and the shape and atoms relaxed, in the same magnetic order, the pressure changes by +4.31 and −3.91 GPa, which is a bulk modulus of 205 GPa. Each 1% of volume changes a by 0.33% and c by 0.35%.", "The integral of the spin density's size, which is 2.62 μB per atom, changes by −0.53% when squeezed and by +0.55% when stretched, so d ln m/d ln V is 0.27. The net moment changes by −0.010 and +0.012 μB per formula unit."]}, "run_times": {"this_property": ["r²SCAN relaxation in a fixed cell, 5 runs (6 atoms, 1,152 k-points, spin-polarised): from 10 s (2 steps) to 21 s (3 steps) on 16 vCPUs (AMD EPYC), summing to 77 s."]}}